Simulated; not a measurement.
{"material": "amorphous Sc₀.₇Tm₀.₃O₀.₉₁N₀.₃₉ on GaN", "family": "amorphous insulators on GaN and silicon carbide", "design": {"channel": "GaN", "host": "Sc", "guest": "Tm", "share": 0.3, "nitrogen": 0.3}, "what": "one cell of amorphous Sc₀.₇Tm₀.₃O₀.₉₁N₀.₃₉", "formula": "Sc32Tm14N18O42", "method": "Quenched from the melt with the learned potential PET-MAD, which also gave the vibrations, and relaxed with its cell in r²SCAN (our DFT code). The gap with vibrations is from one snapshot, so its difference from the gap at rest is noisy. A gap is at Γ. It passes over one filled level for every 20 anions, and up to as many empty ones that are spread over fewer than ten atoms. The optical permittivity is from r²SCAN in VASP.", "check_against_measurements": {"summary": "Barriers for holes were compared with 18 photoemission values from three groups, mostly of simple oxides on GaN. A change of insulator within one group's values was 0.63 eV off, against 1.03 eV for predicting no change, but among the metal oxides alone it was hardly better than predicting no change. Barriers for electrons failed the same check (1.6 eV off, no better than no change), and oxynitrides, the interface's own dipole and the other properties are unchecked.", "properties": {"barrier for holes": {"bar": "missed, with an error in a change of 0.63 eV, where 0.5 was allowed and predicting no change gives 1.03", "least_change_taken_as_resolved": "0.65 eV"}}, "failed": {"barrier for electrons": "an error in a change of 1.63 eV, against a bar of 0.50 and 1.60 for predicting no change"}}, "known_limit": "Against 12 measured cases on GaN and SiC, ten of this method's conduction edges were within about 0.8 eV, as often high as low. MgO's was about 3 eV too low, and that of an oxide of Al and Ti 1.5 eV too high. So a change in the barrier for electrons between insulators was no better than predicting none. Where our DFT code holds a lanthanide's 4f shell in the core, it uses pslibrary's PAW files with an added f projector. That projector was set by agreement with VASP, so a repeat in VASP isn't wholly independent.", "caveats": ["The learned potential treated Tm as Lu. DFT has Tm with its 4f shell in the core, so the edges leave out any 4f levels.", "By our own rule, a cell is partly crystallised if its cations' strongest Bragg peak is over half a perfect crystal's. Glassy ones have 0.15 to 0.4 of it, and some lie between.", "The hybrid's gaps of these glasses can miss those of real films by about 2 eV either way. Silica's is 9.9 eV against a measured 8.9 (Afanas'ev and Stesmans, 2000), and MgO's barriers on GaN are 2.3 eV for holes and 0.1 for electrons, against a measured 1.2 and 2.8 (Supardan and colleagues, 2019)."], "quench_ps": 13.8, "partly_crystallised": false, "gap_ev": {"r2scan": 2.92, "hse06": 3.721, "dielectric_dependent_pbe0": 4.067, "dielectric_dependent_pbe0_with_vibrations": 3.462}, "cations": {"Sc": {"anions_around": 5.5, "median_bond_angstrom": 2.138}, "Tm": {"anions_around": 6.0, "median_bond_angstrom": 2.279}}, "largest_force_left_ev_angstrom": 0.035, "structure_from_learned_potential": {"lattice_angstrom": [[11.299, 0.0, 0.0], [0.0, 11.299, 0.0], [0.0, 0.0, 11.299]], "sites_fractional": [["Sc", 0.9391, 0.4439, 0.9697], ["Sc", 0.8901, 0.3643, 0.6813], ["Sc", 0.5995, 0.0964, 0.341], ["Tm", 0.8855, 0.0897, 0.4196], ["N", 0.051, 0.0961, 0.5322], ["Tm", 0.1149, 0.8013, 0.208], ["Tm", 0.188, 0.2187, 0.01], ["Sc", 0.0932, 0.5375, 0.7188], ["N", 0.4377, 0.0439, 0.3868], ["O", 0.445, 0.5639, 0.9407], ["O", 0.8091, 0.8038, 0.5444], ["Tm", 0.4136, 0.917, 0.8134], ["N", 0.3583, 0.4794, 0.4007], ["Tm", 0.602, 0.9091, 0.1171], ["N", 0.1185, 0.4177, 0.3305], ["O", 0.7725, 0.1036, 0.8175], ["O", 0.3318, 0.6984, 0.4024], ["O", 0.7449, 0.5951, 0.9909], ["O", 0.8222, 0.619, 0.3539], ["Sc", 0.936, 0.7512, 0.4251], ["Tm", 0.2111, 0.7883, 0.6728], ["Sc", 0.087, 0.5334, 0.1815], ["N", 0.4176, 0.4422, 0.1665], ["N", 0.2075, 0.2026, 0.1988], ["O", 0.5152, 0.0746, 0.1496], ["Tm", 0.1065, 0.2846, 0.5002], ["Sc", 0.2045, 0.5759, 0.444], ["Sc", 0.6525, 0.7887, 0.6348], ["O", 0.7066, 0.9606, 0.2808], ["Sc", 0.9373, 0.4625, 0.3924], ["Sc", 0.3899, 0.8671, 0.4003], ["N", 0.7857, 0.7903, 0.8026], ["N", 0.2344, 0.9107, 0.297], ["N", 0.9983, 0.4444, 0.5628], ["N", 0.2365, 0.5964, 0.6207], ["O", 0.9325, 0.2722, 0.3907], ["Sc", 0.6962, 0.2692, 0.8716], ["O", 0.5463, 0.9012, 0.9411], ["O", 0.499, 0.8053, 0.234], ["Sc", 0.8694, 0.9523, 0.186], ["Sc", 0.4829, 0.6147, 0.4973], ["O", 0.047, 0.7037, 0.7747], ["O", 0.2791, 0.9221, 0.5422], ["O", 0.6089, 0.2936, 0.032], ["Sc", 0.8035, 0.5854, 0.1717], ["Sc", 0.3901, 0.3659, 0.5318], ["O", 0.3422, 0.3002, 0.9494], ["Sc", 0.307, 0.4819, 0.0147], ["O", 0.9039, 0.4303, 0.1981], ["N", 0.028, 0.8689, 0.0446], ["Sc", 0.9383, 0.8206, 0.6944], ["O", 0.2964, 0.0626, 0.7374], ["O", 0.0601, 0.6512, 0.3278], ["O", 0.7669, 0.7679, 0.1603], ["O", 0.0631, 0.1247, 0.9], ["Sc", 0.1175, 0.0988, 0.7076], ["Sc", 0.5996, 0.4336, 0.6684], ["O", 0.2906, 0.0525, 0.0095], ["Tm", 0.7563, 0.291, 0.1579], ["O", 0.6427, 0.4401, 0.8475], ["N", 0.2081, 0.5414, 0.8663], ["Tm", 0.864, 0.7703, 0.9878], ["Tm", 0.3235, 0.0516, 0.2126], ["Sc", 0.3512, 0.0941, 0.5298], ["O", 0.0988, 0.3869, 0.0594], ["Sc", 0.366, 0.5855, 0.7719], ["Sc", 0.1409, 0.955, 0.9329], ["N", 0.891, 0.132, 0.1726], ["Tm", 0.669, 0.7645, 0.3421], ["O", 0.5892, 0.9556, 0.7026], ["O", 0.5487, 0.7903, 0.4864], ["O", 0.6723, 0.4701, 0.1764], ["Sc", 0.6385, 0.1271, 0.649], ["O", 0.5563, 0.4245, 0.4967], ["Sc", 0.4741, 0.1847, 0.0153], ["Sc", 0.1436, 0.6864, 0.9474], ["O", 0.6305, 0.2634, 0.2977], ["Sc", 0.5823, 0.4802, 0.0161], ["N", 0.6246, 0.6102, 0.6607], ["Sc", 0.122, 0.9432, 0.4444], ["O", 0.1865, 0.2692, 0.6794], ["N", 0.9685, 0.9063, 0.3346], ["O", 0.5298, 0.1657, 0.8483], ["Sc", 0.8927, 0.1149, 0.9701], ["O", 0.4216, 0.421, 0.7038], ["O", 0.7816, 0.9552, 0.0152], ["Sc", 0.695, 0.9463, 0.8522], ["O", 0.7129, 0.097, 0.4954], ["O", 0.0591, 0.7991, 0.546], ["O", 0.7221, 0.2943, 0.68], ["N", 0.2231, 0.6389, 0.1191], ["Tm", 0.3658, 0.2439, 0.7682], ["O", 0.972, 0.6145, 0.0561], ["N", 0.9063, 0.4898, 0.7982], ["Sc", 0.2859, 0.3516, 0.2851], ["O", 0.5617, 0.6062, 0.338], ["O", 0.2455, 0.8232, 0.8756], ["Sc", 0.7452, 0.5948, 0.8101], ["O", 0.288, 0.245, 0.4467], ["O", 0.4026, 0.7579, 0.7163], ["N", 0.8471, 0.2879, 0.9738], ["Tm", 0.3925, 0.6363, 0.2324], ["O", 0.4742, 0.2021, 0.608], ["Tm", 0.026, 0.2694, 0.2185], ["Sc", 0.5514, 0.4267, 0.3069], ["O", 0.0611, 0.9365, 0.7574]]}, "structure_after_r2scan": {"lattice_angstrom": [[10.962, -0.068, 0.068], [-0.068, 11.544, 0.028], [0.068, 0.028, 11.375]], "sites_fractional": [["Sc", 0.942, 0.4477, 0.9683], ["Sc", 0.9098, 0.3721, 0.6755], ["Sc", 0.5964, 0.0959, 0.3394], ["Tm", 0.883, 0.0922, 0.4044], ["N", 0.054, 0.0896, 0.5189], ["Tm", 0.1147, 0.7907, 0.213], ["Tm", 0.1927, 0.2213, 0.0056], ["Sc", 0.1032, 0.5502, 0.7177], ["N", 0.4306, 0.0414, 0.3845], ["O", 0.4558, 0.5643, 0.9366], ["O", 0.7926, 0.7875, 0.543], ["Tm", 0.4125, 0.9408, 0.8209], ["N", 0.3679, 0.4692, 0.4029], ["Tm", 0.6053, 0.9081, 0.1227], ["N", 0.1263, 0.4142, 0.3226], ["O", 0.7791, 0.1052, 0.8272], ["O", 0.322, 0.6908, 0.388], ["O", 0.7457, 0.5901, 0.9932], ["O", 0.8195, 0.6157, 0.3528], ["Sc", 0.9357, 0.7376, 0.4355], ["Tm", 0.2226, 0.7879, 0.6733], ["Sc", 0.092, 0.5315, 0.1768], ["N", 0.4211, 0.4498, 0.1602], ["N", 0.2145, 0.2044, 0.1934], ["O", 0.5219, 0.0743, 0.1536], ["Tm", 0.0955, 0.2838, 0.4975], ["Sc", 0.2034, 0.5613, 0.4465], ["Sc", 0.6201, 0.7851, 0.6492], ["O", 0.7082, 0.9571, 0.2864], ["Sc", 0.9411, 0.4715, 0.3862], ["Sc", 0.3862, 0.8617, 0.3967], ["N", 0.7749, 0.7844, 0.8075], ["N", 0.2295, 0.9093, 0.2977], ["N", 0.0143, 0.4708, 0.5499], ["N", 0.2621, 0.6066, 0.6181], ["O", 0.9298, 0.2775, 0.3903], ["Sc", 0.7085, 0.2715, 0.8716], ["O", 0.5442, 0.922, 0.9473], ["O", 0.4932, 0.8114, 0.2382], ["Sc", 0.8753, 0.9445, 0.188], ["Sc", 0.4723, 0.6074, 0.4916], ["O", 0.051, 0.7088, 0.7764], ["O", 0.2805, 0.9178, 0.5444], ["O", 0.6109, 0.2845, 0.0309], ["Sc", 0.8024, 0.5862, 0.1733], ["Sc", 0.4212, 0.3479, 0.5206], ["O", 0.3539, 0.3028, 0.9456], ["Sc", 0.3071, 0.4844, 0.0061], ["O", 0.9091, 0.4346, 0.1954], ["N", 0.0313, 0.8654, 0.0505], ["Sc", 0.9302, 0.8134, 0.6956], ["O", 0.2727, 0.0927, 0.7245], ["O", 0.0593, 0.6364, 0.3292], ["O", 0.7625, 0.7659, 0.1606], ["O", 0.0597, 0.1202, 0.9137], ["Sc", 0.0832, 0.0992, 0.7034], ["Sc", 0.6098, 0.4331, 0.6673], ["O", 0.306, 0.0598, 0.9955], ["Tm", 0.7513, 0.2892, 0.1639], ["O", 0.6418, 0.4329, 0.8476], ["N", 0.2177, 0.5534, 0.8609], ["Tm", 0.8621, 0.7667, 0.9899], ["Tm", 0.3232, 0.0483, 0.2113], ["Sc", 0.3425, 0.0895, 0.5304], ["O", 0.1116, 0.3923, 0.0529], ["Sc", 0.3967, 0.5954, 0.7653], ["Sc", 0.1304, 0.9571, 0.9315], ["N", 0.8883, 0.1256, 0.1878], ["Tm", 0.6766, 0.7679, 0.3566], ["O", 0.5929, 0.962, 0.707], ["O", 0.5358, 0.7828, 0.4903], ["O", 0.6762, 0.4633, 0.1739], ["Sc", 0.6488, 0.1275, 0.6498], ["O", 0.5803, 0.4333, 0.4939], ["Sc", 0.4764, 0.1698, 0.0112], ["Sc", 0.1497, 0.6925, 0.9463], ["O", 0.613, 0.2662, 0.3014], ["Sc", 0.5788, 0.4678, 0.0192], ["N", 0.5968, 0.6073, 0.678], ["Sc", 0.1163, 0.9347, 0.4463], ["O", 0.0584, 0.2724, 0.6901], ["N", 0.9644, 0.8853, 0.3368], ["O", 0.5327, 0.1612, 0.8412], ["Sc", 0.8897, 0.115, 0.9806], ["O", 0.4236, 0.4093, 0.6885], ["O", 0.7862, 0.9515, 0.0181], ["Sc", 0.7, 0.9477, 0.8541], ["O", 0.7126, 0.0992, 0.4917], ["O", 0.0583, 0.7947, 0.5531], ["O", 0.7349, 0.2934, 0.6818], ["N", 0.2267, 0.6411, 0.1112], ["Tm", 0.3817, 0.2442, 0.7683], ["O", 0.975, 0.616, 0.056], ["N", 0.907, 0.4941, 0.7983], ["Sc", 0.2937, 0.3503, 0.2812], ["O", 0.565, 0.6123, 0.3331], ["O", 0.2439, 0.8383, 0.8684], ["Sc", 0.7389, 0.5936, 0.8171], ["O", 0.283, 0.245, 0.4655], ["O", 0.4236, 0.777, 0.7304], ["N", 0.8553, 0.2884, 0.9849], ["Tm", 0.3979, 0.6423, 0.2224], ["O", 0.4815, 0.1907, 0.6037], ["Tm", 0.0268, 0.2738, 0.2141], ["Sc", 0.5539, 0.4368, 0.3059], ["O", 0.0311, 0.942, 0.7653]]}, "run_times": ["r²SCAN and HSE06 on the channel's crystal in our DFT code (4 atoms): 11 s on 16 vCPUs (Intel Xeon).", "melt, quench and vibrations of the glass with PET-MAD, 6 runs (106 atoms): 1,548 to 1,839 s each on 4 vCPUs (AMD EPYC).", "r²SCAN relaxation of the glass in our DFT code, 6 runs (106 atoms): 360 to 896 s each on 16 vCPUs (Intel Xeon).", "levels of the glass in our DFT code, once with HSE06 and twice with dielectric-dependent PBE0, 6 runs (106 atoms): 479 to 901 s each on 16 vCPUs (Intel Xeon).", "melt and quench of the insulator on the channel with PET-MAD, 10 runs (291 atoms): 1,025 to 1,827 s each on 16 vCPUs (AMD EPYC).", "r²SCAN relaxation of the stack in our DFT code, 10 runs (381 atoms): 615 to 1,310 s each on 16 vCPUs (Intel Xeon)."]}